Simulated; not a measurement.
{"step": "SiF2N(CH3)2* → SiFN(CH3)2* + F*", "face": "Mo₅Si₃(110)", "about": "Part of a network of reactions for the thermal atomic layer deposition of Mo5Si3 on itself. The slab was cut from the crystal at rev-vdW-DF2's lattice (a = 9.661, c = 4.905 Å), and is 6.8 Å thick, with its lowest 39% of atoms held and Si outermost. In rev-vdW-DF2 it had the lowest surface energy of 18 endings of 3 low-index faces that aren't polar, each in its smallest cell, at chemical potentials midway between those of the film's equilibria with its two neighbouring solids. In rev-vdW-DF2's tests of this slab with Cl, CO and an adatom, a finer k-mesh than the energies' moved an energy of adsorption by up to 0.01 eV (0.7%), a wider cell (where the site was the same) by 0.010 eV (0.5%), and more held layers by 0.11 eV (5.8%), where the percentages are of those energies' mean size.", "method": "Plane-wave PAW DFT in our DFT code. rev-vdW-DF2 made the structures and vibrations, from starts that learned potentials proposed, and r²SCAN+rVV10, optB88-vdW and RPBE are single points on those structures. optB88-vdW is close kin to rev-vdW-DF2, so their agreement shows little, and RPBE has no dispersion, so it binds large fragments too weakly. A star marks what is adsorbed. Each fragment is alone in its cell on a clean face, where a film that grows is crowded and rough. Energies are electronic, with no zero-point energy unless they say so. The slab is Mo30Si24, with its lowest 21 atoms held, in a cell of 1.01 nm² by 25 Å, with a dipole correction. Its k-mesh is 2×2 shifted for structures and 3×3 for energies, which are extrapolated from a Gaussian smearing of 0.2 eV. Each energy had a search for lower electronic states. rev-vdW-DF2's also tested for a magnet, and the other methods have spin only where it found one. Wavenumbers are with the slab held still, so by the reduced mass the stretch of a bond to one of its atoms is too low, by up to about half where that atom is much the lighter. Reactants and products are each at their lowest found, and apart, from runs that aren't among those timed here. Atoms count as bonded within 1.22 times the sum of their covalent radii plus 0.1 Å, and hollows of different stacking aren't told apart.", "search": "The learned potential PET-MAD began 18 scans and 40 guesses with the bonds half made, and refined the lowest, which it also tried at 24 other places. Another learned potential climbed from 32 copies of the lowest tops. DFT tried 3 of the lowest paths, and a lower one may exist. Moves between sites and conformers are taken to be faster than the step. One calculator jumped between all these structures, which is the likely cause of any warning on its trajectory's energy.", "known_errors": ["Against 15 barriers of small molecules on Ru, Rh, Ir and NiAl, derived from measurements (three are those of functionals that match molecular beams, one of them RPBE), the mean absolute error was 0.41 eV (46% of the mean size) in rev-vdW-DF2, 0.50 (55%) in r²SCAN+rVV10, 0.35 (39%) in optB88-vdW and 0.16 (18%) in RPBE. On average rev-vdW-DF2 put the 7 from the gas 0.56 eV (77%) too low, the 5 splittings on the surface 0.29 eV (31%) too low and the 3 recombinations 0.28 eV (22%) too high. In rev-vdW-DF2, 29 differences between them of over 0.2 eV (0.87 on average) were 58% off, and 86% had the right sign. So rev-vdW-DF2 missed our pass mark (0.2 eV and 25%, with differences under 50% off and 85% right in sign). RPBE met it. Trends between faces are barely tested. No measured case had a halogen, a precursor or a large ligand, or was on Mo or a silicide.", "A random 162 steps were searched again on PET-MAD alone, about three times as hard and from another seed. In rev-vdW-DF2 its top was over 0.1 eV lower (about 14% of a typical barrier) in 24, and that much higher in 11. Only 10 of the lower ones were converged saddles that lead to the products, and those were at most 0.5 eV lower.", "As a test of the program alone, VASP made r²SCAN+rVV10 single points on the same structures for 1099 steps of smaller fragments without spin. Its barriers differed from our DFT code's by a mean 0.004 eV (0.6% of their mean size), and by at most 0.03."], "outcome": "The top is a saddle that was converged on DFT's forces, with a negative curvature along its mode. DFT relaxations from its two sides gave the structures before and after it. Those could stop at 0.05 eV/Å, so either may be a shelf and no true minimum.", "top_above_the_reactants_eV": {"rev-vdW-DF2": 0.86, "r²SCAN+rVV10": 0.94, "optB88-vdW": 0.87, "RPBE": 0.5, "range": "0.44 eV, 56% of their mean size (0.08 eV without RPBE)"}, "reaction_energy_eV": {"rev-vdW-DF2": 0.48, "r²SCAN+rVV10": 0.55, "optB88-vdW": 0.49, "RPBE": 0.14, "range": "0.41 eV, 99% of their mean size (0.07 eV without RPBE)", "signs": "agree"}, "rates": {"about": "By transition-state theory, at kT/h over the highest in free energy of the top and the two sides, with no tunnelling, diffusion or count of equivalent paths. Where two fragments meet, a constant is per site, and is to be multiplied by both coverages. The adsorbate's atoms vibrate harmonically on a rigid slab, with imaginary modes and those under 50 cm⁻¹ raised to that, which understates the entropy of what is loosely bound.", "°C": [200, 300, 400], "forward": {"rev-vdW-DF2_zero_point_change_to_the_top_eV": -0.06, "rev-vdW-DF2_prefactor_over_the_top_at_300_°C_per_s": "7.9e+13", "log10_rate_constant_per_s": {"rev-vdW-DF2": [5.3, 6.9, 8.0], "r²SCAN+rVV10": [4.4, 6.2, 7.4], "optB88-vdW": [5.2, 6.8, 7.9], "RPBE": [9.1, 10.0, 10.7], "range": [4.7, 3.8, 3.3], "range_without_RPBE": [0.9, 0.7, 0.6]}}, "backward": {"rev-vdW-DF2_zero_point_change_to_the_top_eV": 0.0, "rev-vdW-DF2_prefactor_over_the_top_at_300_°C_per_s": "1.8e+12", "log10_rate_constant_per_s": {"rev-vdW-DF2": [8.2, 8.9, 9.4], "r²SCAN+rVV10": [8.1, 8.8, 9.3], "optB88-vdW": [8.3, 9.0, 9.5], "RPBE": [8.4, 9.1, 9.6], "range": [0.3, 0.3, 0.3], "range_without_RPBE": [0.2, 0.2, 0.2]}}}, "in_rev-vdW-DF2": {"apart": {"SiF2N(CH3)2*": "N to 1 Mo; Si to 2 Mo", "SiFN(CH3)2*": "Si to 2 Mo", "F*": "F to 1 Si"}, "along_the_path": {"before": {"eV_against_the_top_on_the_structures_mesh": -0.87, "parting_Si10–F11_Å": 1.63, "bonded": "N to 1 Mo; Si to 2 Mo"}, "top": {"eV_against_the_top_on_the_structures_mesh": 0.0, "parting_Si10–F11_Å": 1.78, "bonded": "Si to 1 Mo; F to 1 Si"}, "after": {"eV_against_the_top_on_the_structures_mesh": -0.53, "parting_Si10–F11_Å": 3.56, "bonded": "Si to 2 Mo; F to 1 Si"}}, "at_the_top": {"bonds_to_the_slab_Å": {"Si10–Mo(s)": [2.52], "F11–Si(s)": [2.13]}, "own_bonds_Å": {"C1–N5": 1.46, "N5–C6": 1.45, "N5–Si10": 1.71, "Si10–F11": 1.78, "Si10–F12": 1.63}, "bader_charge_e": -0.42, "bader_charges_e": {"C1": 0.34, "N5": -1.46, "C6": 0.35, "Si10": 2.07, "F11": -0.88, "F12": -0.87}, "work_function_eV": {"clean": 4.92, "with_it": 4.69}, "d_band_centre_of_the_bonded_atoms_when_clean_eV": -0.32, "largest_move_of_a_slab_atom_Å": 0.13, "wavenumbers_cm-1": "82i 33 57 74 98 119 131 157 202 224 251 281 311 365 427 484 670 782 977 1055 1081 1128 1162 1277 1391 1414 1418 1438 1448 1470 2877 2891 2917 2933 2996 3039", "structure_Å": "C1 0.00 0.00 4.14; H2 -0.71 0.83 4.18; H3 0.99 0.37 4.46; H4 -0.32 -0.77 4.87; N5 0.08 -0.55 2.79; C6 1.04 -1.63 2.67; H7 0.78 -2.48 3.33; H8 2.06 -1.28 2.96; H9 1.09 -1.99 1.64; Si10 -1.00 -0.08 1.55; F11 -2.59 -0.77 1.98; F12 -1.43 1.43 2.00; Mo(s) -0.83 -0.67 -0.89; Si(s) -3.15 -1.34 0.00"}}, "run_times": ["a search for a fragment's poses with the learned potential PET-MAD (66 atoms): 785 s on 16 vCPUs (Intel Xeon).", "a search for a step's saddles with the learned potential PET-MAD (66 atoms): 1,114 s on 16 vCPUs (AMD EPYC).", "rev-vdW-DF2 search for a saddle and its ends in our DFT code, with the learned potential PET-MAD choosing the steps, 2 runs (66 atoms): 533 to 590 s each on 16 vCPUs (AMD EPYC).", "rev-vdW-DF2 relaxation of a slab in our DFT code (54 atoms): 20 s on 16 vCPUs (AMD EPYC).", "rev-vdW-DF2 single point on a slab in our DFT code, with a search for lower electronic states, 3 runs (54 to 66 atoms): 17 to 267 s each on 16 vCPUs (AMD EPYC, Intel Xeon).", "r²SCAN+rVV10 single point on a slab in our DFT code, with a search for lower electronic states, 2 runs (54 to 66 atoms): 51 to 479 s each on 16 vCPUs (AMD EPYC, Intel Xeon).", "optB88-vdW single point on a slab in our DFT code, with a search for lower electronic states, 2 runs (54 to 66 atoms): 40 to 41 s each on 16 vCPUs (AMD EPYC, Intel Xeon).", "RPBE single point on a slab in our DFT code, with a search for lower electronic states, 2 runs (54 to 66 atoms): 41 to 89 s each on 16 vCPUs (Intel Xeon).", "searches for saddles and their ends with a learned potential, and not DFT (66 atoms): 27 s on one shared H100.", "rev-vdW-DF2 force constants of an adsorbate by finite differences in our DFT code, 2 runs (66 atoms): 390 to 489 s each on 16 vCPUs (AMD EPYC)."]}